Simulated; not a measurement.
{"formula": "Ba5Sb8S17", "space_group": "C2/c", "property": "effective masses", "method": {"name": "r²SCAN+rVV10 without spin–orbit coupling or phonons, as the bare bands' conductivity masses, averaged over each edge's carriers at 300 K", "program": "The DFT code and BoltzTraP2 26.3.1", "known_error": "In our tests against HSE06 with spin–orbit coupling, r²SCAN's mean masses were 8% off for the electrons of 12 semiconductors and 13% off for the holes of nine, which were mostly too light."}, "notes": ["A carrier's mass is the harmonic mean over directions.", "The distance to the next band is the least at one k-point, among the states within 0.1 eV of the edge.", "Spin–orbit coupling on its heavy atoms can change the masses markedly.", "Coordinates of k are in the reciprocal axes of the conventional cell.", "The remaining notes are on the crystal's structure and ground state.", "The gap in r²SCAN+rVV10 is typically 20 to 30% too narrow, by our tests."], "values": {"electron_mass_mₑ": 0.91, "electron_masses_by_direction_mₑ": {"along a": 0.51, "along b": 0.77, "normal to the ab plane": 23}, "electron_density_of_states_mass_mₑ": 2.7, "effective_density_of_conduction_states_at_300_K_per_cm3": 1.1e+20, "conduction_bottom_at": "zone-boundary point k = (0.5, 0.5, 0)", "distance_to_the_next_conduction_band_eV": 0.0, "hole_mass_mₑ": 2.4, "hole_masses_by_direction_mₑ": {"at 9° from a": 1.2, "along b": 3.0, "at 9° from the normal to the ab plane": 8.4}, "hole_density_of_states_mass_mₑ": 3.5, "effective_density_of_valence_states_at_300_K_per_cm3": 1.6e+20, "valence_top_at": "near k = (0, 0.74, 0)", "distance_to_the_next_valence_band_eV": 0.0}, "structure": {"cell": {"a": 14.022, "b": 12.102, "c": 20.166, "beta": 104.75}, "sites": [["Ba", "4e", 0, 0.2088, 0.25], ["Ba", "8f", 0.2241, 0.3669, 0.8093], ["Ba", "8f", 0.2238, 0.0778, 0.935], ["Sb", "8f", 0.0104, 0.4689, 0.9058], ["Sb", "8f", 0.019, 0.1906, 0.0364], ["Sb", "8f", 0.0503, 0.1266, 0.672], ["Sb", "8f", 0.2253, 0.3184, 0.4162], ["S", "4e", 0, 0.73, 0.25], ["S", "8f", 0.0985, 0.4145, 0.5019], ["S", "8f", 0.1133, 0.421, 0.3258], ["S", "8f", 0.1131, 0.3051, 0.1307], ["S", "8f", 0.1177, 0.1491, 0.4003], ["S", "8f", 0.1227, 0.0224, 0.0648], ["S", "8f", 0.1302, 0.3132, 0.9366], ["S", "8f", 0.1446, 0.0162, 0.7649], ["S", "8f", 0.1745, 0.2679, 0.6586]], "relaxed_in": "r²SCAN+rVV10", "starting_structure": "a calculated one from the Open Quantum Materials Database"}, "ground_state": {"method": "r²SCAN+rVV10", "program": "dft", "energy_above_hull_meV_per_atom": 30, "magnetic_order": "none"}, "run_times": {"this_property": ["r²SCAN+rVV10 single point with band energies, 7 runs (60 atoms, 9 k-points): from 9 s (bands at 1 k-point) to 13 min (bands at 320 k-points) on 16 vCPUs, summing to 46 min.", "BoltzTraP2, band interpolation and Boltzmann transport (60 atoms, 14 bands, 615 irreducible k-points): 12 s on 4 vCPUs (AMD EPYC).", "Together these used 12 vCPU-hours."]}}